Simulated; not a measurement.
{"fragment": "CCHCHCO", "formula": "C4H2O", "covered_by": "O*, 6 in the cell, or 6.0 a nm²", "face": "Rh(111)", "about": "Part of a network of reactions for the thermal atomic layer deposition of Rh on itself. The slab was cut from the crystal at rev-vdW-DF2's lattice (a = 3.811 Å), and is 6.6 Å thick, with its lowest 50% of atoms held. In rev-vdW-DF2's tests of this slab with Cl, CO and an adatom, a finer k-mesh than the energies' moved an energy of adsorption by up to 0.01 eV (0.6%), a wider cell (where the site was the same) by 0.04 eV (2.1%), and more held layers by 0.06 eV (3.0%), where the percentages are of those energies' mean size. The clean slab has no moment in rev-vdW-DF2, but r²SCAN+rVV10 has a magnetic state that is 3 meV an atom lower, which isn't used.", "method": "Plane-wave PAW DFT in our DFT code. rev-vdW-DF2 made the structures and vibrations, from starts that learned potentials proposed, and r²SCAN+rVV10, optB88-vdW and RPBE are single points on those structures. optB88-vdW is close kin to rev-vdW-DF2, so their agreement shows little. RPBE has no dispersion, so it binds large fragments too weakly, to the slab and to each other. A star marks what is adsorbed. Energies are electronic, with no zero-point energy unless they say so. PET-MAD ran with D3 dispersion. The slab is Rh64, with its lowest 32 atoms held, in a cell of 1.01 nm² by 25 Å, with a dipole correction. Its k-mesh is 2×2 shifted for structures and 3×3 shifted for energies, which are extrapolated from a Gaussian smearing of 0.2 eV. Each energy had a search for lower electronic states. rev-vdW-DF2's also tested for a magnet, and the other methods have spin only where it found one. In a bond or a structure the slab's atoms are marked (s) and the layer's (l), and z is from the slab's highest atom under the layer alone. Atoms count as bonded within 1.22 times the sum of their covalent radii plus 0.1 Å, and hollows of different stacking aren't told apart. Wavenumbers are with the slab held still, so by the reduced mass the stretch of a bond to one of its atoms is too low, by up to about half where that atom is much the lighter. The layer is held still too, so the stretch of a heavy atom's bond to one of its light atoms can be several times too low. The layer's copies are spectators, and whatever the equation names is added to them. Every structure has that same count, which stay whole on the slab but are arranged anew, and its energy is taken against the layer alone, as its own search arranged it, which needn't be the lowest way. What is added can squeeze the spectators into the rest of a small cell, which can cost more than on a wide face at this coverage. Only a metal atom that is added, bare or in a complex, may bond to spectators, and not if one of its ligands is their like. Any other bond to one counts as another species, and so as another step. Whether such a layer would form, or last at a process's temperature, isn't tested here.", "the_layer_alone_in_rev-vdW-DF2": {"copies_by_their_bonds": {"O to 3 Rh": 6}}, "known_errors": ["Against 9 binding energies of H, O and small molecules on Ru, Rh and Ir, derived from measurements, the mean absolute error was 0.33 eV (29% of the mean size) in rev-vdW-DF2, 0.49 (43%) in r²SCAN+rVV10, 0.33 (29%) in optB88-vdW and 0.29 (25%) in RPBE. In rev-vdW-DF2, all of them were too strong. RPBE's error is mostly that of NH₃ and two alkanes, which it binds too weakly or not at all. In rev-vdW-DF2, 7 differences between them of over 0.2 eV (0.61 on average) were 25% off, and 100% had the right sign. So rev-vdW-DF2 missed our pass mark (0.2 eV and 25%, with differences under 50% off and 85% right in sign). Trends between faces are barely tested. No measured case had a halogen, a precursor or a large ligand, or was on Mo or a compound.", "That check is of clean faces. Among spectators only two values were checked, water's binding among O on Ru and CO's barrier to burning among O on Rh (with 0.44 of a layer, against the measured 0.5), and the mean absolute error was 0.18 eV (20% of the mean size) in rev-vdW-DF2, 0.33 (37%) in r²SCAN+rVV10, 0.18 (21%) in optB88-vdW and 0.27 (30%) in RPBE. These are too few for a pass.", "A lower arrangement may exist. A fragment that is no step's reactant has seldom had such a start.", "Of 161 random states and tops on covered faces, a search twice as long from another seed found one lower by over 0.1 eV for 29 (18%), by 1.12 eV at most, and only a higher one for 25. It found one for 1 of the 2 that had none.", "In 14 random cases with no spin in the narrower cells, VASP's r²SCAN+rVV10 gave the saddles' heights over their two ends within 0.008 eV of this program's on average (1.0% of their mean size), and 0.04 eV at worst."], "search": "The learned potential PET-MAD relaxed 72 starts, and then 32 changes to the lowest. Some were set aside, as it bonded to a spectator (7 starts); a spectator rose out of contact with the slab (3 starts); it broke up (1 start). Another learned potential relaxed the lowest again. DFT relaxed 5 of the proposed structures.", "reaction": "4 CH4(g) + H2O(g) → CCHCHCO* + 8 H2(g)", "its_energy_eV": {"covered": {"rev-vdW-DF2": 5.13, "r²SCAN+rVV10": 5.66, "optB88-vdW": 5.11, "RPBE": 6.63, "range": "1.52 eV, 27% of their mean size (0.55 eV without RPBE)", "signs": "agree"}, "clean": {"rev-vdW-DF2": 4.18, "r²SCAN+rVV10": 4.57, "optB88-vdW": 4.28, "RPBE": 5.92}}, "rise_from_the_clean_face_eV": {"rev-vdW-DF2": 0.94, "r²SCAN+rVV10": 1.09, "optB88-vdW": 0.83, "RPBE": 0.7, "range": "0.39 eV, 44% of their mean size (0.26 eV without RPBE)", "signs": "agree"}, "in_rev-vdW-DF2": {"bonded": "C to 3 Rh; C to 1 Rh; O to 1 Rh", "bonded_on_the_clean_face": "C to 3 Rh (×2); C to 1 Rh (×2); O to 1 Rh", "bonds_to_the_slab_Å": {"C1–Rh(s)": [1.93, 2.0, 2.03], "C6–Rh(s)": [2.01], "O7–Rh(s)": [2.13]}, "own_bonds_Å": {"C1–C2": 1.44, "C2–H3": 1.09, "C2–C4": 1.36, "C4–H5": 1.09, "C4–C6": 1.45, "C6–O7": 1.25}, "bader_charge_e": -0.38, "bader_charges_e": {"C1": -0.3, "C2": 0.03, "H3": 0.1, "C4": 0.02, "H5": 0.08, "C6": 0.72, "O7": -1.01}, "work_function_eV": {"the_layer_alone": 6.18, "with_it": 5.36}, "wavenumbers_cm-1": "92 166 188 294 332 392 431 474 563 585 732 761 911 1031 1089 1124 1324 1459 1483 3083 3101", "to_the_nearest_spectators_Å": ["C1–O(l) 3.18", "O7–O(l) 3.25", "O7–O(l) 3.59"], "structure_Å": "C1 0.00 0.00 1.17; C2 0.08 0.20 2.59; H3 -0.03 -0.63 3.29; C4 0.37 1.48 2.97; H5 0.51 1.82 3.99; C6 0.57 2.38 1.85; O7 1.08 3.52 1.93; Rh(s) -1.24 -0.68 -0.14; Rh(s) 1.43 -0.71 -0.04; Rh(s) 0.10 1.67 0.02; Rh(s) 1.35 3.94 -0.14; O(l) 2.84 -1.44 1.22; O(l) 4.03 2.36 1.21; O(l) 1.32 7.02 1.20"}, "run_times": ["a search for a fragment's layers with the learned potential PET-MAD (84 atoms): 712 s on 16 vCPUs (AMD EPYC).", "anneals by molecular dynamics, and relaxations with a learned potential, and not DFT (70 atoms): 103 s on one shared H100.", "relaxations with a learned potential, and not DFT, 2 runs (70 to 77 atoms): 1 to 2 s each on one shared H100.", "rev-vdW-DF2 relaxation of a slab in our DFT code, 10 runs (70 to 77 atoms): 34 to 262 s each on 16 vCPUs (AMD EPYC, Intel Xeon).", "rev-vdW-DF2 single point on a slab in our DFT code, with a search for lower electronic states, 5 runs (70 to 77 atoms): 23 to 553 s each on 16 vCPUs (AMD EPYC, Intel Xeon).", "a search for a fragment's poses with the learned potential PET-MAD (71 atoms): 249 s on 16 vCPUs (AMD EPYC).", "a search for a fragment's poses among spectators with the learned potential PET-MAD (77 atoms): 385 s on 16 vCPUs (AMD EPYC).", "r²SCAN+rVV10 single point on a slab in our DFT code, with a search for lower electronic states, 2 runs (70 to 77 atoms): 111 to 330 s each on 16 vCPUs (AMD EPYC, Intel Xeon).", "optB88-vdW single point on a slab in our DFT code, with a search for lower electronic states, 2 runs (70 to 77 atoms): 43 to 129 s each on 16 vCPUs (AMD EPYC, Intel Xeon).", "RPBE single point on a slab in our DFT code, with a search for lower electronic states, 2 runs (70 to 77 atoms): 33 to 47 s each on 16 vCPUs (AMD EPYC).", "rev-vdW-DF2 force constants of an adsorbate by finite differences in our DFT code, 2 runs (77 atoms): 250 to 575 s each on 16 vCPUs (AMD EPYC, Intel Xeon)."]}